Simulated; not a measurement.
{"conductor": "TaP (TaAs type)", "space_group": "I4_1md (109)", "shape": "a free-standing (001) film whose faces are the two unlike sides of one cut, with the upper ending in Ta", "atoms_in_the_bare_cut's_repeat": "Ta10P10", "nominal_thickness_nm_at_r²SCAN's_lattice": 2.85, "series": ["The (001) films of TaP (TaAs type) whose faces are the two unlike sides of one cut, with the upper ending in Ta", "Conductors' bare films of about 3 nm in thickness"], "about": "The ballistic conductance counts the channels that are open along the current, with the atoms at rest. It's the most that this perfect periodic structure could pass, with ideal contacts, and isn't a resistivity: a real line conducts far less once it's longer than a mean free path, and roughness can scatter its surface's states most.", "method": "Plane-wave PAW DFT in VASP, in r²SCAN, PBEsol, RPBE and PBEsol+SOC, at 450 eV, with the datasets P and Ta_pv, about 15 Å of vacuum and no dipole correction. The structure is r²SCAN's, and in PBEsol and RPBE it's scaled evenly to that method's own bulk volume, without being relaxed again. PBEsol+SOC adds spin–orbit coupling to PBEsol's converged potential, without further self-consistency. The self-consistent run, which gives the work function, has a Gaussian smearing of 0.06 eV, and k-points that span 60 Å or more. In its fixed potential we took the bands and their slopes at 324 k-points in r²SCAN. Our own script then continued each level linearly across its cell of that mesh, found the chemical potential at 300 K, and averaged the number of open channels over the electrons' energies. The bulk's values are calculated likewise, along the same direction, with our tests' finer mesh and shorter step, which may still leave them a few per cent too high. The nominal thickness is that of a layer that holds the conductor's atoms at the bulk's mean volume for an atom. The excess energy is at 0 K, over as much of the bulk crystal as its atoms make. 1 fΩ m² is 10⁻¹⁵ Ω m², and one quantum is 77.5 µS.", "structure_found_by": "It's a flat cut through the crystal. It keeps r²SCAN's bulk lattice along its plane, in the shortest repeat. PBEsol relaxed all its atoms, both as cut and from a shaken start with no symmetry. The shaken one ended no lower, to within 7 meV, so r²SCAN then relaxed the other. Longer repeats and other packings weren't searched, so it needn't be the lowest form, and a real film might reconstruct or break up. r²SCAN's relaxation has 0.1 eV of smearing, and k-points that span 40 Å or more. With those it also tried a start with parallel moments and one with mixed signs. The cell is 0.050 eV lower with moments, so it was relaxed again with them, and the other methods start from those. Each method's final run also started from larger moments, whose state is taken, with no further relaxation, if it's over 3 meV lower. Another magnetic order may be lower still.", "tests": "Our sums gave free electrons' exact conductance within 1% in one, two and three dimensions, but they can miscount at a node or a small gap, usually upwards, unless the mesh there is very fine. Several metals' bulk conductances are within about 1% of those that a second code, our DFT code, gave by another method, and CoSi's and CuAl2's within 3%. A finer mesh moved most tested bulks' by at most about 1%. In seven films, of Cu, Ru, Mo, NiAl, MoP, CoSi and NbAs, a cutoff of 600 eV, 5 Å more vacuum, denser k-points or a finer mesh for the bands moved r²SCAN's conductance by at most 1.1%, its excess energy by 0.4% and its work function by 0.03 eV (0.7%). ", "lab_check": "The conductance hasn't been checked against measurements. The work functions missed our check, on 24 clean faces of ten elements, in films of 1.5 nm or more, against Derry, Kern and Worth's recommended values (as arXiv:1902.07811 quotes them). On average r²SCAN's were 0.28 eV (5.9%) off, PBEsol's 0.20 eV (4.2%) and RPBE's 0.41 eV (8.7%), mostly too low, where our mark was 5%. Their changes between faces were 38 to 43% off, against a mark of 35%, though about 89% had the right sign.", "doubts": ["Some of these results are doubtful; see the notes after them."], "results": {"r²SCAN": {"ballistic_conductance_along": {"[100]": {"in_quanta_of_2e2_over_h_per_nm_of_width": 8.55, "per_area_of_the_cross_section_per_fOhm_m2": 0.233, "the_bulk's_per_fOhm_m2": 0.0484, "over_the_bulk's": 4.81, "quanta_with_the_chemical_potential_shifted_by_eV": {"-0.2": 12.7, "-0.1": 10.9, "+0.1": 6.5, "+0.2": 6.19}, "percent_in_the_up_spin": 49, "conductivity_over_the_bulk's_if_all_states_had_one_lifetime": 3.74}, "[010]": {"in_quanta_of_2e2_over_h_per_nm_of_width": 7.69, "per_area_of_the_cross_section_per_fOhm_m2": 0.209, "the_bulk's_per_fOhm_m2": 0.0484, "over_the_bulk's": 4.33, "quanta_with_the_chemical_potential_shifted_by_eV": {"-0.2": 11.8, "-0.1": 9.98, "+0.1": 5.3, "+0.2": 4.79}, "percent_in_the_up_spin": 50, "conductivity_over_the_bulk's_if_all_states_had_one_lifetime": 3.04}}, "density_of_states_at_the_chemical_potential_per_eV_and_atom_of_the_conductor": 0.218, "the_bulk's_density_of_states": 0.0328, "mean_of_the_two_faces'_work_functions_eV": 4.76, "excess_energy_eV_per_atom": 0.178, "excess_energy_per_nominal_surface_J_m2": 2.58, "moments_in_the_atoms'_spheres_muB": {"least": -0.03, "most": 0.64, "sum": 0.65}}, "PBEsol": {"lengths_scaled_by": 0.994, "ballistic_conductance_along": {"[100]": {"in_quanta_of_2e2_over_h_per_nm_of_width": 12.7, "per_area_of_the_cross_section_per_fOhm_m2": 0.346, "the_bulk's_per_fOhm_m2": 0.0482, "over_the_bulk's": 7.19, "quanta_with_the_chemical_potential_shifted_by_eV": {"-0.2": 15.5, "-0.1": 15.2, "+0.1": 9.79, "+0.2": 8.11}, "conductivity_over_the_bulk's_if_all_states_had_one_lifetime": 5.2}, "[010]": {"in_quanta_of_2e2_over_h_per_nm_of_width": 9.75, "per_area_of_the_cross_section_per_fOhm_m2": 0.267, "the_bulk's_per_fOhm_m2": 0.0482, "over_the_bulk's": 5.54, "quanta_with_the_chemical_potential_shifted_by_eV": {"-0.2": 13.7, "-0.1": 12.3, "+0.1": 7.76, "+0.2": 6.83}, "conductivity_over_the_bulk's_if_all_states_had_one_lifetime": 3.82}}, "density_of_states_at_the_chemical_potential_per_eV_and_atom_of_the_conductor": 0.295, "the_bulk's_density_of_states": 0.0335, "mean_of_the_two_faces'_work_functions_eV": 4.93, "excess_energy_eV_per_atom": 0.187, "excess_energy_per_nominal_surface_J_m2": 2.75, "moments_in_the_atoms'_spheres_muB": "none"}, "RPBE": {"lengths_scaled_by": 1.0073, "ballistic_conductance_along": {"[100]": {"in_quanta_of_2e2_over_h_per_nm_of_width": 9.29, "per_area_of_the_cross_section_per_fOhm_m2": 0.251, "the_bulk's_per_fOhm_m2": 0.0478, "over_the_bulk's": 5.25, "quanta_with_the_chemical_potential_shifted_by_eV": {"-0.2": 14.4, "-0.1": 12.0, "+0.1": 7.8, "+0.2": 6.92}, "percent_in_the_up_spin": 52, "conductivity_over_the_bulk's_if_all_states_had_one_lifetime": 4.08}, "[010]": {"in_quanta_of_2e2_over_h_per_nm_of_width": 8.67, "per_area_of_the_cross_section_per_fOhm_m2": 0.234, "the_bulk's_per_fOhm_m2": 0.0478, "over_the_bulk's": 4.9, "quanta_with_the_chemical_potential_shifted_by_eV": {"-0.2": 12.1, "-0.1": 11.1, "+0.1": 6.57, "+0.2": 5.17}, "percent_in_the_up_spin": 53, "conductivity_over_the_bulk's_if_all_states_had_one_lifetime": 3.48}}, "density_of_states_at_the_chemical_potential_per_eV_and_atom_of_the_conductor": 0.247, "the_bulk's_density_of_states": 0.036, "mean_of_the_two_faces'_work_functions_eV": 4.58, "excess_energy_eV_per_atom": 0.159, "excess_energy_per_nominal_surface_J_m2": 2.27, "moments_in_the_atoms'_spheres_muB": {"least": -0.02, "most": 0.48, "sum": 0.48}}, "PBEsol+SOC": {"lengths_scaled_by": 0.994, "ballistic_conductance_along": {"[100]": {"in_quanta_of_2e2_over_h_per_nm_of_width": 11.4, "per_area_of_the_cross_section_per_fOhm_m2": 0.312, "the_bulk's_per_fOhm_m2": 0.0333, "over_the_bulk's": 9.37, "quanta_with_the_chemical_potential_shifted_by_eV": {"-0.2": 13.8, "-0.1": 12.9, "+0.1": 9.26, "+0.2": 7.19}, "conductivity_over_the_bulk's_if_all_states_had_one_lifetime": 8.26}, "[010]": {"in_quanta_of_2e2_over_h_per_nm_of_width": 8.97, "per_area_of_the_cross_section_per_fOhm_m2": 0.245, "the_bulk's_per_fOhm_m2": 0.0333, "over_the_bulk's": 7.37, "quanta_with_the_chemical_potential_shifted_by_eV": {"-0.2": 12.6, "-0.1": 10.5, "+0.1": 7.31, "+0.2": 6.08}, "conductivity_over_the_bulk's_if_all_states_had_one_lifetime": 6.08}}, "density_of_states_at_the_chemical_potential_per_eV_and_atom_of_the_conductor": 0.303, "the_bulk's_density_of_states": 0.0335}}, "agreement_on_the_conductance_per_area": {"[100]": {"range_across_methods_as_percent_of_their_mean": 40, "it_is": "above the bulk's in every method"}, "[010]": {"range_across_methods_as_percent_of_their_mean": 24, "it_is": "above the bulk's in every method"}}, "inside_the_film": {"about": "In r²SCAN. The shares of the conductance along [100] weigh each state by its projections on the atoms' spheres, which favour d orbitals.", "layers": 20, "spacings_of_the_top_layers_in_the_bulk_and_here_A": [[0.949, 0.765], [1.901, 1.935], [0.949, 0.956]], "percent_of_the_conductance_by_layer_from_the_top": [["Ta", 27.5], ["P", 1.1], ["Ta", 12.1], ["P", 0.8], ["Ta", 7.5], ["P", 0.6], ["Ta", 4.3], ["P", 0.5], ["Ta", 3.2], ["P", 0.4], ["Ta", 3.2], ["P", 0.4], ["Ta", 4.5], ["P", 0.6], ["Ta", 5.1], ["P", 1.2], ["Ta", 7.7], ["P", 1.5], ["Ta", 10.8], ["P", 6.9]], "surface_states": {"about": "States with over three quarters of their weight within 5 Å of the outermost atoms. We haven't tested which of them are topological.", "percent_of_the_conductance": 48, "percent_of_the_atoms_that_lie_there": 40}}, "structure_in_r²SCAN": {"repeat_A": [[3.3248, 0.0, 0.0], [0.0, 3.3248, 0.0]], "currents'_directions": {"[100]": [1.0, 0.0, 0.0], "[010]": [0.0, -1.0, 0.0]}, "atoms_A": [["P", 0.0, 1.662, 7.464], ["Ta", 1.662, 0.0, 8.426], ["P", 1.662, 1.662, 10.336], ["Ta", 0.0, 0.0, 11.303], ["P", 1.662, 0.0, 13.202], ["Ta", 0.0, 1.662, 14.159], ["P", 0.0, 0.0, 16.06], ["Ta", 1.662, 1.662, 17.012], ["P", 0.0, 1.662, 18.913], ["Ta", 1.662, 0.0, 19.864], ["P", 1.662, 1.662, 21.764], ["Ta", 0.0, 0.0, 22.714], ["P", 1.662, 0.0, 24.614], ["Ta", 0.0, 1.662, 25.563], ["P", 0.0, 0.0, 27.462], ["Ta", 1.662, 1.662, 28.412], ["P", 0.0, 1.662, 30.308], ["Ta", 1.662, 0.0, 31.264], ["P", 1.662, 1.662, 33.198], ["Ta", 0.0, 0.0, 33.964]], "their_moments_muB": [0.0, 0.0, 0.0, 0.0, 0.0, 0.0, 0.0, 0.0, 0.0, 0.0, 0.0, 0.0, 0.0, 0.0, 0.0, 0.02, 0.0, 0.02, -0.03, 0.64]}, "notes_on_the_results": {"doubts": ["It has moments in r²SCAN, unlike the bulk in these runs. r²SCAN tends to overestimate a metal's moments, so they may be too large or spurious.", "The methods differ by over half on the largest moment, which is part of their spread."]}, "run_times": ["r²SCAN relaxation of a bulk crystal, in VASP, 2 runs (4 atoms): 54 to 181 s each on 16 vCPUs (AMD EPYC, Intel Xeon).", "r²SCAN bands of a bulk crystal, in VASP (4 atoms): 4,726 s on 32 vCPUs (Intel Xeon).", "PBEsol relaxation of a bulk crystal, in VASP, 2 runs (4 atoms): 17 to 97 s each on 16 vCPUs (AMD EPYC).", "PBEsol bands of a bulk crystal, in VASP (4 atoms): 1,688 s on 32 vCPUs (Intel Xeon).", "RPBE relaxation of a bulk crystal, in VASP, 2 runs (4 atoms): 16 to 93 s each on 16 vCPUs (AMD EPYC, Intel Xeon).", "RPBE bands of a bulk crystal, in VASP (4 atoms): 1,651 s on 32 vCPUs (Intel Xeon).", "PBEsol bands with spin–orbit coupling of a bulk crystal, in VASP (4 atoms): 15,539 s on 32 vCPUs (Intel Xeon).", "PBEsol relaxation of a film, in VASP, 2 runs (20 atoms): 1,196 to 2,370 s each on 16 vCPUs (Intel Xeon).", "r²SCAN relaxation of a film, in VASP, 2 runs (20 atoms): 5,893 to 6,408 s each on 16 vCPUs (Intel Xeon).", "r²SCAN single point of a film, in VASP, 3 runs (20 atoms): 4,055 to 5,551 s each on 16 vCPUs (AMD EPYC, Intel Xeon).", "r²SCAN bands of a film, in VASP (20 atoms): 39,109 s on 16 vCPUs (AMD EPYC).", "r²SCAN single point of a bulk crystal, in VASP (4 atoms): 94 s on 16 vCPUs (AMD EPYC).", "PBEsol bands of a film, in VASP (20 atoms): 15,391 s on 16 vCPUs (Intel Xeon).", "PBEsol single point of a film, in VASP (20 atoms): 12,164 s on 16 vCPUs (AMD EPYC).", "PBEsol single point of a bulk crystal, in VASP (4 atoms): 56 s on 16 vCPUs (Intel Xeon).", "RPBE bands of a film, in VASP (20 atoms): 10,307 s on 16 vCPUs (Intel Xeon).", "RPBE single point of a film, in VASP (20 atoms): 2,687 s on 16 vCPUs (Intel Xeon).", "RPBE single point of a bulk crystal, in VASP (4 atoms): 102 s on 16 vCPUs (AMD EPYC).", "PBEsol bands with spin–orbit coupling of a film, in VASP (20 atoms): 13,981 s on 16 vCPUs (AMD EPYC)."]}